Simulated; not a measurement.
{"formula": "Ba2InSnS5", "space_group": "Cmc2_1", "property": "plasma frequency and Fermi velocity", "method": {"name": "r²SCAN+rVV10", "program": "The DFT code and BoltzTraP2 26.3.1", "known_error": "In our tests on 28 metals, its plasma frequencies missed the measured ones by 13% in the median and were mostly too high, most of all in the magnets Fe and FeSn, at 1.7 and 2.6 times the measured."}, "notes": ["BoltzTraP2 interpolated the bands from 220 irreducible k-points. The sums over the Fermi surface are at 300 K, without spin–orbit coupling. The plasma frequency is Drude's, unscreened. All electrons are taken to have one mean free path λ, which isn't calculated. Correlations that make electrons heavier are left out."], "structure": {"cell": {"a": 4.364, "b": 17.847, "c": 12.228}, "sites": [["Ba", "4a", 0, 0.1179, 0], ["Ba", "4a", 0, 0.1283, 0.377], ["In", "4a", 0, 0.2194, 0.6618], ["Sn", "4a", 0, 0.4398, 0.2316], ["S", "4a", 0, 0.0485, 0.6392], ["S", "4a", 0, 0.2928, 0.0317], ["S", "4a", 0, 0.31, 0.311], ["S", "4a", 0, 0.3576, 0.6854], ["S", "4a", 0, 0.4997, 0.4095]], "relaxed_in": "r²SCAN+rVV10", "starting_structure": "a calculated one from the Alexandria database"}, "values": {"plasma_frequency_eV": 2.31, "rms_fermi_velocity_1e5_m_per_s": 6.93, "resistivity_times_mean_free_path_1e-16_ohm_m2": 66.7, "lowest_plasma_frequency_eV": 0.83, "highest_plasma_frequency_eV": 3.71, "resistivity_times_mean_free_path_along_best_axis_1e-16_ohm_m2": 28.2, "resistivity_times_mean_free_path_along_worst_axis_1e-16_ohm_m2": 311}, "ground_state": {"method": "r²SCAN+rVV10", "program": "dft", "energy_above_hull_meV_per_atom": 77, "magnetic_order": "none"}, "notes_on_the_results": {"notes": ["The plasma frequency is 3.71 eV along a, 1.25 along b and 0.83 along c, with a root mean square of 2.31. On their own k-mesh, these sums have 0.11 states per eV and atom at the Fermi level.", "The resistivity times λ is 28.2 × 10⁻¹⁶ Ω m² along a, 159 along b and 311 along c, with a harmonic mean of 66.7."]}, "run_times": {"this_property": ["r²SCAN+rVV10 single point with band energies, 5 runs (18 atoms, 120 k-points): from 24 s (bands at 48 k-points) to 65 s (bands at 320 k-points) on 16 vCPUs (AMD EPYC), summing to 3.7 min.", "BoltzTraP2, band interpolation and Boltzmann transport, 3 runs (18 atoms, 4 bands): from 2 s (48 irreducible k-points) to 4 s (96 irreducible k-points) on 4 vCPUs (AMD EPYC), summing to 8 s.", "Together these used 59 vCPU-minutes."]}}